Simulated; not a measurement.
{"title": "A matched pair for the selective deposition of HfO₂: Hf(MeCp)₂Me(OMe), with pyridine as the inhibitor, on Cu(111) and on SiO₂", "precursor": "Hf(MeCp)₂Me(OMe) [methoxo(methyl)bis(methylcyclopentadienyl)hafnium]", "inhibitor": "pyridine", "co-reactant": "H₂O [water]", "series": ["Selective deposition: each precursor, after pyridine, on two surfaces. The first is bare Cu(111), and the second is amorphous SiO₂ with 4.1 OH per nm²", "Selective deposition: Hf(MeCp)₂Me(OMe) [methoxo(methyl)bis(methylcyclopentadienyl)hafnium], after each inhibitor, on two surfaces. The first is bare Cu(111), and the second is amorphous SiO₂ with 4.1 OH per nm²"], "method": "Plane-wave PAW DFT, on periodic slabs. Learned potentials quenched any glass and proposed the poses and paths, and r²SCAN+rVV10 refined the lowest, so it gives the structures, bond lengths and charges. The other functionals' energies are single points on those structures, with hybrids only where the slab has a gap. A lower pose or path may exist, and only a few sorts of first reaction were searched. On a layer those were up to three sorts at what is left of the surface, and one attack on the inhibitor.", "known_errors": "Such calculations failed our test of whether they predict a measured selectivity. A kinetic rule, which we fixed beforehand, turned their energies into a call of growth on one surface, on the other, or with no selectivity. It was right for 22 of 50 published cases (44%), where always saying “no selectivity” is right for 25. Of the 25 selective cases it got 6 and had 3 backwards, and it called 9 of the other 25 selective. Where all the functionals agreed it was right for 19 of 38. On 24 further cases it got 11, as does that same guess. This tests the slabs, the energies and that rule together, and says nothing of any one energy's accuracy. The simpler comparisons of rates that are given here weren't tested themselves, and neither they nor the methods' agreement should be read as a forecast of whether or where a film grows. Each surface is one small, ideal patch, which is taken to stay as it is. A rate is that of the most reactive site that was found, however scarce, so a face with few such sites can seem as reactive as one with many. Steps, grain boundaries, dirt, later reactions, the precursor's decomposition in the gas and the growth of nuclei are left out, so a ratio of first steps' rates isn't a film's selectivity. This method's transition states missed our check against measurements: r²SCAN+rVV10 put 18 of 19, mostly of small molecules on silicon and metals, lower against the gas than experiments do, and was off by 0.38 eV on average (76% of their mean size, or 3.7 decades in a rate at 250 °C), and rev-vdW-DF2 by 0.30 eV (59%). A second check judged r²SCAN+rVV10's mean errors by pass marks that we fixed beforehand. Its measurements are mostly of small molecules, and its desorptions mostly of weakly bound ones, near 200 K. The 55 free-energy barriers to desorption from metals were 22% off, mostly too high, which passes, but is no better than guessing one value for all (rev-vdW-DF2 was 30% off, mostly too low, and misses). Without Au and Ag r²SCAN+rVV10's error is 32%, which would miss. The 31 on bare oxides and graphite were 18% off, which passes (rev-vdW-DF2 was 29% off, and misses). The 20 prefactors of desorption were 1.5 decades off, mostly too high, which only just passes, but is no better than guessing one value for all. The 16 free-energy barriers to a first reaction on metals were 26% off, mostly too low, which misses (rev-vdW-DF2 was 26% off, mostly too low, and misses). The 14 free-energy barriers to a layer's decomposition on metals were 51% off, mostly too high, which misses, and is no better than guessing one value for all (rev-vdW-DF2 was 50% off, and misses). The worst was four times too high, in a perfect layer that left its fragments no free site, and 3 more layers gave no value. The 10 chances that a precursor reacts at a collision were 4.2 decades off, too high in 8, which misses, and is no better than guessing one value for all (rev-vdW-DF2 was 4.0 decades off, too high in 8, and misses). About half of those references are our estimates from the dose that saturates a face, whereas the calculation is for its best site. The 12 chances that H₂ or CH₄ reacts at a collision with a metal were 1.6 decades off, too high in 12, which passes (rev-vdW-DF2 was 1.0 decades off, too high in 10, and passes). The 43 full layers' densities were 27% off, which misses. On metals the outcome was right for 42 of 43 molecules that react on heating, and 18 of 27 that leave whole, which misses. Another 5 of its slowest cases hadn't ended. No rate was checked for a precursor of Mo, Ru or Hf, on a native oxide, or for any precursor on a layer. The SiO₂ slab isn't in its lowest form. The values here count from the slab as it was prepared, unless they say otherwise.", "definitions": "Energies are electronic ones, in eV, with no zero-point term. A binding energy, a top and a reaction energy count from the surface and the molecule apart, and are negative where they lie lower. A reaction's top is its highest saddle, or what stands in for one, and its products may lie higher still. Its barrier is that top above the whole molecule's bound state, as it's given. No barrier was searched between that state and the gas or a path's start, so the desorption barrier is taken as the binding's size. A reaction's values are those of the site where its path was followed, and its product may lie lower at another. A table of the fastest reaction's rates takes each method's own fastest at each temperature. But on a layer each reaction's way in from the gas was followed too, and gives the top where it's the harder step. A layer's loss counts from the intact layer, with any co-reactant apart. It's that of one of the better-held molecules, so a weaker one may go sooner, and the last ones later. A method that has no value for it is given r²SCAN+rVV10's in the fates. Those and the uptakes are a freshly dosed layer's, before any co-reactant. A star marks what is bound to the surface, and ·H a molecule or ligand that has taken up a hydrogen.", "rates": {"about": "Rates are by transition-state theory, from each named method's energies on r²SCAN+rVV10's structures, with a value for each temperature. The spread is the range of the methods' logarithms. rev-vdW-DF2 and optB88-vdW are close kin, so their agreement shows little. Gases are ideal, with their translation, rigid rotation, symmetry number and spin. Calculated vibrations are r²SCAN+rVV10's harmonic ones, of the whole molecule and of the surface's light atoms that it engages. A small imaginary one counts as real, and any under 50 cm⁻¹ is raised to that. Estimated vibrations come from a rule of ours, which turns a gas's rigid motions into soft vibrations and is fitted to calculated ones, so their prefactors are only typical ones. On 919 calculated states, most of them outside that fit, it misses the free energy's thermal part by 12% on average (about 13-fold in a rate at 280 °C), and by far more with bulky ligands, so it's shifted to match a like calculated state where there is one. For a bulky precursor that is bonded or reacting on an insulator's layer, that shift instead comes from fits of ours to how tightly its structure is held, made on about 4,000 calculated states. With each face left out in turn, they miss those states' thermal part by 5% on average (about threefold in a rate at 250 °C). They're less sure in the most crowded states, and at a top that is no saddle. On a conductor's layer the same fits are used, and are less sure, since they were made on insulators. They're corrected there by half of their mean miss on the clean face, for that precursor or else for others. Every site is taken to cover 0.2 nm², to match the calculated one, to ignore its neighbours and to trap each molecule that strikes it while it's empty. Desorption follows from that by detailed balance. “At once” marks a constant over kT/h, about 10¹³ s⁻¹, where this theory fails and no spread is given. A reaction's rate is how fast an unreacted site is converted for good, if that were its only reaction. A product can fall back until its by-product leaves, or until a further step uses it up, which is assumed to take a second. Only the time that a site spends unreacted is counted, so a rate can exceed that step's. A layer's group that leaves as a molecule counts as lost only once it's in the gas. An H atom that splits off an arriving molecule on a metal is assumed not to return. The rate includes the wait for a molecule, so it can't exceed the collisions, and methods that all reach that limit may still differ on the barrier. Tunnelling, other conformers and a weakly bound molecule's free gliding are left out, so the spread isn't the whole error. These are single steps on an ideal face, and not rates of growth.", "celsius": [150, 250, 350], "pressures_Pa": {"precursor": 10, "inhibitor": 100, "co-reactant": 100}}, "surfaces": {"Cu(111)": {"is": "bare Cu(111)", "work_function_eV": {"r²SCAN+rVV10": 4.94}}, "SiO₂": {"is": "amorphous SiO₂ with 4.1 OH per nm²", "note": "This is one patch of 1.5 nm² of one glass, whose sites differ from each other and from other patches'. It has strained small rings, and hollows about 5 Å deep.", "its_form_here": "These are the values of another form of the surface, 0.02 eV below the prepared one in r²SCAN+rVV10, to which it relaxed once a molecule was taken off.", "slab's_band_edges_from_the_vacuum_eV": {"r²SCAN+rVV10": {"highest_filled": -7.93, "lowest_empty": -1.73}, "HSE06-D3(BJ)": {"highest_filled": -8.87, "lowest_empty": -1.54}}}}, "precursor_on_the_clean_surfaces": {"Cu(111)": {"cell": "1.48 nm², 108 atoms before the gas, 3×3 k-points and 540 eV", "whole_molecule": {"held_by": "no bond or hydrogen bond, going by distances", "shortest_distances_Å": {"its H to the face's Cu": 1.98}, "bader_charge_of_the_bound_molecule_e": 0.03, "binding_energy_eV": {"r²SCAN+rVV10": -1.19, "rev-vdW-DF2": -0.87, "optB88-vdW": -1.08, "spread": "0.32 eV (27%)"}, "vibrations": "calculated", "desorption": {"log10_prefactor_per_second_at_250_C": 18.1, "log10_rate_constant_per_second": {"r²SCAN+rVV10": [4.6, 7.2, 9.0], "rev-vdW-DF2": [8.3, 10.2, 11.5], "optB88-vdW": [5.9, 8.3, 9.8], "spread": [3.7, 3.0, 2.5]}}}, "fastest_reaction_by_r²SCAN+rVV10_at_250_C": {"equation": "Hf(MeCp)₂Me(OMe) → C₁₄H₁₉HfO* + H*, by C–H scission", "doubts": ["Some of these results are doubtful; see the notes after them."], "sort": "scission of one of its C–H bonds", "lengths_at_its_top_Å": {"C–H, parting": 1.7}, "bader_charge_of_the_gas's_atoms_at_its_end_e": -0.62, "reaction_energy_eV": {"r²SCAN+rVV10": -1.23, "rev-vdW-DF2": -0.53, "optB88-vdW": -0.6, "spread": "0.70 eV (57%)"}, "vibrations": "calculated", "log10_prefactor_per_second_at_250_C": 10.9, "notes_on_the_results": {"doubts": ["By r²SCAN+rVV10 at 250 °C its H could return within a second, so its rate holds only if that H is carried off.", "Its reaction energy is that of a lower form of the product, to which no way was calculated."]}}, "other_reactions": [{"equation": "Hf(MeCp)₂Me(OMe) → Hf(MeCp)₂(OMe)* + Me*", "doubts": ["Some of these results are doubtful; see the notes after them."], "r²SCAN+rVV10": {"reaction_energy_eV": -1.2}, "notes_on_the_results": {"doubts": ["Its top is a constrained structure, and no saddle.", "At 250 °C its product mostly falls back."]}}]}, "SiO₂": {"cell": "1.45 nm², 101 atoms before the gas, 1×1 k-points and 540 eV", "whole_molecule": {"held_by": "1 hydrogen bond between its O and the face's H", "shortest_distances_Å": {"its O to the face's H": 1.56}, "its_most_stretched_bond": "Hf–O, by 4%", "bader_charge_of_the_bound_molecule_e": 0.09, "binding_energy_eV": {"r²SCAN+rVV10": -1.55, "rev-vdW-DF2": -1.45, "optB88-vdW": -1.84, "HSE06-D3(BJ)": -1.7, "ωB97M-V": -1.61, "spread": "0.39 eV (25%)"}, "vibrations": "calculated", "desorption": {"log10_prefactor_per_second_at_250_C": 20.0, "log10_rate_constant_per_second": {"r²SCAN+rVV10": [2.6, 6.0, 8.2], "rev-vdW-DF2": [3.8, 6.9, 9.0], "optB88-vdW": [-0.9, 3.1, 5.8], "HSE06-D3(BJ)": [0.8, 4.5, 6.9], "ωB97M-V": [1.9, 5.4, 7.7], "spread": [4.7, 3.8, 3.2]}}}, "fastest_reaction_by_r²SCAN+rVV10_at_250_C": {"equation": "O–H* + Hf(MeCp)₂Me(OMe) → O–Hf(MeCp)₂(OMe)* + CH₄", "doubts": ["Some of these results are doubtful; see the notes after them."], "sort": "exchange of its Me with the face's O–H", "lengths_at_its_top_Å": {"O–H, parting": 1.29, "Hf–C, parting": 2.41, "H–C, forming": 1.38, "Hf–O, forming": 3.57}, "reaction_energy_with_the_by_product_in_the_gas_eV": {"r²SCAN+rVV10": -2.88, "rev-vdW-DF2": -2.74, "optB88-vdW": -3.15, "HSE06-D3(BJ)": -2.94, "ωB97M-V": -2.95, "spread": "0.41 eV (14%)"}, "desorption_barrier_of_the_by_product_eV": "The products lie under 0.1 eV higher apart than where the path ended, which may be a strained state.", "vibrations": "calculated and estimated", "log10_prefactor_per_second_at_250_C": 12.4, "notes_on_the_results": {"doubts": ["Another proposed path, which might be lower, came to nothing in DFT."]}}, "other_reactions": [{"equation": "O–H* + Hf(MeCp)₂Me(OMe) → O–Hf(MeCp)₂Me* + MeOH", "r²SCAN+rVV10": {"reaction_energy_with_the_by_product_in_the_gas_eV": -1.07}}]}}, "inhibitor_on_the_clean_surfaces": {"Cu(111)": {"cell": "0.88 nm², 64 atoms before the gas, 4×4 k-points and 510 eV", "whole_molecule": {"held_by": "1 bond between its N and the face's Cu", "shortest_distances_Å": {"its N to the face's Cu": 2.07}, "bader_charge_of_the_bound_molecule_e": 0.04, "binding_energy_eV": {"r²SCAN+rVV10": -0.98, "rev-vdW-DF2": -0.78, "optB88-vdW": -0.84, "spread": "0.20 eV (20%)"}, "vibrations": "calculated", "desorption": {"log10_prefactor_per_second_at_250_C": 16.4, "log10_rate_constant_per_second": {"r²SCAN+rVV10": [6.1, 8.1, 9.4], "rev-vdW-DF2": [8.5, 10.0, 11.0], "optB88-vdW": [7.7, 9.4, 10.5], "spread": [2.4, 1.9, 1.6]}}}, "fastest_reaction_by_r²SCAN+rVV10_at_250_C": {"equation": "pyridine → C₅H₄N* + H*, by C–H scission", "doubts": ["Some of these results are doubtful; see the notes after them."], "sort": "scission of one of its C–H bonds", "lengths_at_its_top_Å": {"C–H, parting": 1.57}, "bader_charge_of_the_gas's_atoms_at_its_end_e": -0.69, "reaction_energy_eV": {"r²SCAN+rVV10": -0.76, "rev-vdW-DF2": -0.35, "optB88-vdW": -0.32, "spread": "0.44 eV (58%)"}, "vibrations": "calculated", "log10_prefactor_per_second_at_250_C": 12.6, "notes_on_the_results": {"doubts": ["By r²SCAN+rVV10 at 250 °C its H could return within a second, so its rate holds only if that H is carried off."]}}}, "SiO₂": {"cell": "1.45 nm², 101 atoms before the gas, 1×1 k-points and 540 eV", "whole_molecule": {"held_by": "1 hydrogen bond between its N and the face's H", "shortest_distances_Å": {"its N to the face's H": 1.55}, "bader_charge_of_the_bound_molecule_e": 0.1, "binding_energy_eV": {"r²SCAN+rVV10": -1.17, "rev-vdW-DF2": -1.15, "optB88-vdW": -1.32, "HSE06-D3(BJ)": -1.28, "ωB97M-V": -1.12, "spread": "0.20 eV (17%)"}, "vibrations": "calculated", "desorption": {"log10_prefactor_per_second_at_250_C": 16.7, "log10_rate_constant_per_second": {"r²SCAN+rVV10": [3.8, 6.3, 7.9], "rev-vdW-DF2": [4.1, 6.5, 8.1], "optB88-vdW": [2.1, 4.9, 6.8], "HSE06-D3(BJ)": [2.5, 5.3, 7.1], "ωB97M-V": [4.4, 6.7, 8.3], "spread": [2.3, 1.8, 1.5]}}}, "reactions": "None was found, of the sorts that are searched."}}, "inhibitor_layers": {"Cu(111)": {"form": "a layer of C₅H₄N from pyridine, held by N–Cu and C–Cu bonds (pyridine → C₅H₄N* + ½ H₂)", "molecules_in_the_cell": 7, "molecules_per_nm2": 4.7, "height_Å": 5.3, "bonds_to_the_face": {"C–Cu": {"for_each_molecule": 1.7, "mean_Å": 2.06}, "N–Cu": {"for_each_molecule": 1.0, "mean_Å": 2.0}}, "share_of_the_face_hidden_from_above": 0.95, "widest_opening_from_above_Å": 1.0, "widest_opening_with_one_missing_Å": 2.7, "energy_of_adding_the_first_eV": {"r²SCAN+rVV10": -0.44, "rev-vdW-DF2": -0.2, "optB88-vdW": -0.22, "spread": "0.24 eV (55%)"}, "loss_by_H₂O": {"equation": "C₅H₄N* + H₂O → pyridine + OH*", "doubts": ["Some of these results are doubtful; see the notes after them."], "reaction_energy_with_the_by_product_in_the_gas_eV": {"r²SCAN+rVV10": 0.17, "rev-vdW-DF2": 0.15, "optB88-vdW": 0.19, "spread": "0.04 eV (24%)"}, "vibrations": "calculated", "log10_rate_per_molecule_per_second": {"r²SCAN+rVV10": [-5.6, -4.2, -3.2], "rev-vdW-DF2": [-6.6, -5.0, -3.9], "optB88-vdW": [-5.8, -4.3, -3.3], "spread": [1.0, 0.8, 0.7]}, "notes_on_the_results": {"doubts": ["A stretch of its way has no located saddle, and a higher one may lie there."]}}, "notes_on_the_results": {"doubts": ["At 200 °C, with the inhibitor at 100 Pa and what it gives off at 0.1 Pa, this layer's free energy is about 0.8 eV a cell above that of a layer of 2 molecules, by r²SCAN+rVV10 and a lone molecule's thermal terms. So it would fill only with more of the inhibitor, or less of that gas."]}}, "SiO₂": {"form": "a layer of whole pyridine molecules (pyridine → pyridine*)", "doubts": ["Some of these results are doubtful; see the notes after them."], "molecules_in_the_cell": 3, "molecules_per_nm2": 2.1, "height_Å": 2.8, "hydrogen_bonds": {"the face's O–H to its N": {"for_each_molecule": 1.0, "mean_Å": 1.63}}, "share_of_the_face_hidden_from_above": 0.55, "widest_opening_from_above_Å": 5.6, "widest_opening_with_one_missing_Å": 5.7, "face's_protons_left_in_the_cell": {"O–H": 6}, "energy_of_adding_the_first_eV": {"r²SCAN+rVV10": -1.17, "rev-vdW-DF2": -1.15, "optB88-vdW": -1.32, "HSE06-D3(BJ)": -1.28, "ωB97M-V": -1.12, "spread": "0.20 eV (17%)"}, "notes_on_the_results": {"doubts": ["By r²SCAN+rVV10 this form wouldn't be taken up in 100 s at 100 Pa and then stay for a second, between 100 and 300 °C, so the layer may not form.", "The layer that we call full hides 55% of the face, not counting the face's own groups, and has an opening 5.6 Å wide. One more molecule can be added, and only our criterion on its energy stops the layer there."]}}}, "precursor_on_a_full_layer": {"Cu(111)": {"note": "These take the layer as given, though r²SCAN+rVV10 doesn't show it to stay at 350 °C.", "cell": "1.48 nm², with 178 atoms in the slab and its layer, 2×2 k-points and a cutoff of 540 eV", "not_searched": ["The clean face's reaction Hf(MeCp)₂Me(OMe) → C₁₄H₁₉HfO* + H*, by C–H scission wasn't searched here.", "The products of scission of its Hf–Me bond didn't keep their bonds as DFT relaxed them."], "whole_molecule": {"held_by": "no bond or hydrogen bond, going by distances", "shortest_distances_Å": {"its Hf to an inhibitor's H": 3.32}, "height_of_its_Hf_above_the_undisturbed_layer's_highest_heavy_atom_Å": 3.8, "bader_charge_of_the_bound_molecule_e": -0.01, "binding_energy_eV": {"r²SCAN+rVV10": -0.71, "rev-vdW-DF2": -0.61, "optB88-vdW": -0.89, "spread": "0.28 eV (39%)"}, "vibrations": "estimated", "desorption": {"log10_prefactor_per_second_at_250_C": 18.8, "log10_rate_constant_per_second": {"r²SCAN+rVV10": [11.6, 13.0, "at once"], "rev-vdW-DF2": [12.9, "at once", "at once"], "optB88-vdW": [9.5, 11.3, 12.5], "spread": [3.4, null, null]}}}}, "SiO₂": "It wasn't calculated, since this layer isn't shown to stay at any of these temperatures, by any of the methods."}, "precursor_on_a_layer_with_one_molecule_missing": {"SiO₂": "It wasn't calculated, since this layer isn't shown to stay at any of these temperatures, by any of the methods."}, "comparison": {"about": "These are calculated steps on ideal slabs, and no forecast of whether or where a film grows, even where the methods agree. A rule that we built on such steps called 22 of 50 published cases of selective deposition rightly (44%), where always saying “no selectivity” gets 25. What follows comes from the same states as the rates above. The precursor's uptake is how often an empty site gains it for at least a second. Where the bound molecule stays that long, every collision is assumed to count, less any that a calculated saddle before that state turns back. Otherwise it's the collisions times the chance of its likeliest reaction that leaves its central atom there. It has a range where a product can fall back or carry that atom off, or where the whole molecule, if it ignored its neighbours, would fill most sites but leaves within a second, as the further step that uses that state up takes a second or no time. Where r²SCAN+rVV10 has a by-product leave within that second, its calculated exit is the further step, and gives no range. By our own criterion the inhibitor stays where a lone molecule takes the layer's form within 100 s at 100 Pa, and then can't return to the gas within a second. A form that loses an H to a metal, or an acidic one to a bare metallic nitride's N or a metal's adsorbed O (whose hop to the metal is assumed), stays instead unless it's over 0.2 eV uphill in free energy, with that H adsorbed or gone as H₂ at 0.1 Pa, and always where we lack the H's energy. The layer is then taken to be complete, unless heat removes one of its molecules, or takes one over the top of a scission on a metal (other than a β hydrogen's), within a second, which may only thin it, and the precursor then has no rate. Nor has it where a form that wouldn't last crosses such a top, or loses one of two fragments other than H, sooner than it returns to the gas. Otherwise, where no form stays the surface is taken to be clean, though a few molecules may still break there, and where only another form does, whose layer wasn't calculated, the precursor has no rate. A layer is full by our own cut-off on what a further molecule gains, and a missing molecule's site is as it was before the inhibitor came. Further bonds, cross-links and reactions of a molecule's leftover ligands are left out, and only a few sorts of loss were searched. A form that has given off a by-product is assumed not to return, though on a hydroxylated oxide it might, by taking a neighbouring OH's proton.", "the_inhibitor's_fate": {"Cu(111)": {"note": "These leave out its decomposition, which has no calculated rate.", "r²SCAN+rVV10": ["stays but may not fill its layer", "stays only if its by-product can't return", "doesn't stay"], "rev-vdW-DF2": ["doesn't stay", "doesn't stay", "doesn't stay"], "optB88-vdW": ["doesn't stay", "doesn't stay", "doesn't stay"]}, "SiO₂": {"r²SCAN+rVV10": ["doesn't stay", "doesn't stay", "doesn't stay"], "rev-vdW-DF2": ["doesn't stay", "doesn't stay", "doesn't stay"], "optB88-vdW": ["doesn't stay", "doesn't stay", "doesn't stay"], "HSE06-D3(BJ)": ["doesn't stay", "doesn't stay", "doesn't stay"], "ωB97M-V": ["doesn't stay", "doesn't stay", "doesn't stay"]}}, "log10_of_the_precursor's_uptake_on_Cu(111)_over_that_on_SiO₂": {"without the inhibitor": {"r²SCAN+rVV10": ["-5.2 to 0.0", "-5.1 to -0.1", "-4.3 to 0.0"], "rev-vdW-DF2": ["-11.7 to -3.4", "-10.0 to -3.3", "-8.3 to -2.7"], "optB88-vdW": ["-10.3 to -2.1", "-9.7 to -3.1", "-9.2 to -3.6"], "spread": [6.5, 4.9, 4.9]}}, "at_250_C": {"the inhibitor": "By r²SCAN+rVV10, on Cu(111) the inhibitor stays only if its by-product can't return, and on SiO₂ it doesn't stay. On Cu(111) the layer's form lasts only if the H that it loses is carried off. On Cu(111) the full layer's free energy is about 1.2 eV a cell above that of the clean face, with its by-product at 0.1 Pa, so it may not fill. On Cu(111) no rate is given for the layer's loss by heat. By rev-vdW-DF2 and optB88-vdW, on Cu(111) it doesn't stay.", "without the inhibitor": "By r²SCAN+rVV10, on Cu(111) the precursor is taken up by reacting (Hf(MeCp)₂Me(OMe) → C₁₄H₁₉HfO* + H*, by C–H scission), at about 10^-2 s⁻¹, or at very roughly 10^3 s⁻¹ if the product of another path (Hf(MeCp)₂Me(OMe) → Hf(MeCp)₂(OMe)* + Me*), which can fall back, is used up at once. On Cu(111) that holds only if the H that it loses doesn't return. On SiO₂ the precursor is taken up by reacting (O–H* + Hf(MeCp)₂Me(OMe) → O–Hf(MeCp)₂(OMe)* + CH₄), at about 10^3 s⁻¹. Its calculated uptake is left undecided between the two by r²SCAN+rVV10, but at least tenfold faster on SiO₂ by rev-vdW-DF2 and optB88-vdW."}}, "run_times": {"about": "Measured hours of all the calculations that this pair draws on, most of which other records share. A card is a GPU.", "programs": ["dft", "dft", "PET-MAD-S 1.6.0", "dft-python", "simple-dftd3 1.7"], "r²SCAN+rVV10": {"core_hours": 2504.51}, "rev-vdW-DF2": {"core_hours": 206.69}, "optB88-vdW": {"core_hours": 212.75}, "HSE06-D3(BJ)": {"core_hours": 0.18, "card_hours": 0.09}, "ωB97M-V": {"core_hours": 0.43, "card_hours": 0.19}, "searches, and other runs": {"core_hours": 643.06, "card_hours": 0.21}}}